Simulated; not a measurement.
{"formula": "C28H22CuN4O6", "space_group": "P-1", "property": "orbital make-up of the electronic states", "method": {"name": "r²SCAN+rVV10, with Löwdin's projections of the states", "program": "our DFT code", "known_error": "In our tests on 61 crystals, our DFT code and VASP agreed within 0.05 eV on a centre and 1 point on a share nine times in ten, but another choice of orbitals often changes a share by 10 to 60% of itself, and typically moves a centre by 0.1 eV, or by 0.3 for an early metal's d and 0.7 for a metal's p."}, "notes": ["Our DFT code projects the states on free atoms' orbitals, made orthogonal by Löwdin's method, and our own script averages over energy, so counts and shares are approximate.", "A shell's centre is the mean energy of the middle 80% of its filled states, over all its element's atoms, and its marks are the means around their 10% and 90% points. Its count includes its share of the bonds, so a formally empty shell has one too.", "Energies are from the valence-band top, and states are counted down to −12 eV. A shell may have gaps between its marks, so its centre is a mean and needn't be a level. Weight in a distant band can pull a mark far out, and the centre too.", "The shares of the highest filled and the lowest empty state are means over any states that are degenerate with them. Those within 0.3 eV can differ, since a flatter band nearby can outweigh that state.", "The rest of the states lies in shells that aren't named, such as most elements' outer s, or in no orbital, as between the atoms. Most metals' empty p shells aren't projected on, so their neighbours' counts and shares take in part of that weight.", "The remaining notes are on the crystal's structure and ground state.", "r²SCAN binds monovalent Cu in oxides too weakly against divalent Cu and the metal, by about 0.1 eV for each Cu atom in our test against measurement. So it makes Cu₂O unstable against CuO and Cu, though the real one is stable.", "Without a U, the gap in r²SCAN+rVV10 of a compound with moments on an open d shell can be several times too narrow.", "r²SCAN+rVV10 can choose the wrong magnetic order, or give one to a crystal that really has none."], "caution": "Some of these results are doubtful; see the notes after them.", "structure": {"cell": {"a": 8.15, "b": 8.172, "c": 10.934, "alpha": 69.1, "beta": 75.6, "gamma": 59.66}, "sites": [["N", "2i", 0.2719, 0.8669, 0.0346], ["N", "2i", 0.416, 0.3036, 0.9883], ["H", "2i", 0.1512, 0.3354, 0.087], ["H", "2i", 0.1544, 0.5028, 0.6604], ["H", "2i", 0.1699, 0.7774, 0.636], ["H", "2i", 0.1482, 0.5494, 0.9609], ["H", "2i", 0.2373, 0.481, 0.1121], ["H", "2i", 0.26, 0.9614, 0.1985], ["H", "2i", 0.2897, 0.6586, 0.4474], ["H", "2i", 0.3829, 0.1976, 0.2939], ["H", "2i", 0.4039, 0.5068, 0.2656], ["H", "2i", 0.4089, 0.7123, 0.8867], ["H", "2i", 0.3476, 0.2475, 0.8353], ["Cu", "1a", 0, 0, 0], ["C", "2i", 0.1237, 0.1717, 0.7207], ["C", "2i", 0.1213, 0.9817, 0.7347], ["C", "2i", 0.1762, 0.9107, 0.6267], ["C", "2i", 0.1971, 0.2663, 0.5946], ["C", "2i", 0.207, 0.4381, 0.5789], ["C", "2i", 0.2262, 0.4243, 0.0401], ["C", "2i", 0.2471, 1.0008, 0.5026], ["C", "2i", 0.2597, 0.1819, 0.4898], ["C", "2i", 0.2812, 0.5248, 0.4605], ["C", "2i", 0.3337, 0.2686, 0.372], ["C", "2i", 0.3474, 0.881, 0.1275], ["C", "2i", 0.3451, 0.4387, 0.3575], ["C", "2i", 0.4183, 0.7547, 0.9664], ["C", "2i", 0.4583, 0.2244, 0.8861], ["O", "2i", 0.0675, 0.2395, 0.8157], ["O", "2i", 0.0688, 0.8943, 0.8482], ["O", "2i", 0.2996, 0.9333, 0.4069]], "relaxed_in": "r²SCAN+rVV10", "starting_structure": "a measured one from the Crystallography Open Database"}, "values": {"filled_shells": {"N 2p": {"electrons_per_atom": 3.3, "centre_eV": -5.58, "lower_mark_eV": -10.3, "upper_mark_eV": -2.1}, "H 1s": {"electrons_per_atom": 0.7, "centre_eV": -6.36, "lower_mark_eV": -10.1, "upper_mark_eV": -3.7}, "Cu 3d": {"electrons_per_atom": 9.3, "centre_eV": -1.94, "lower_mark_eV": -4.4, "upper_mark_eV": -0.4}, "C 2p": {"electrons_per_atom": 2.7, "centre_eV": -5.38, "lower_mark_eV": -9.8, "upper_mark_eV": -1.3}, "O 2p": {"electrons_per_atom": 4.6, "centre_eV": -3.86, "lower_mark_eV": -7.4, "upper_mark_eV": -0.6}}, "shares_within_0.3_eV_of_the_valence_band_top_percent": {"Cu 3d": 40, "O 2p": 32, "C 2p": 14, "N 2p": 7, "the rest": 7}, "shares_within_0.3_eV_of_the_conduction_band_bottom_percent": {"C 2p": 62, "O 2p": 35, "the rest": 2}, "shares_of_the_highest_filled_state_percent": {"O 2p": 36, "Cu 3d": 30, "N 2p": 16, "C 2p": 8, "H 1s": 1, "the rest": 10}, "shares_of_the_lowest_empty_state_percent": {"C 2p": 61, "O 2p": 36, "the rest": 2}, "other_spins_edge_below_the_valence_band_top_eV": 0.16, "other_spins_edge_above_the_conduction_band_bottom_eV": 0.01, "top_and_bottom_have_opposite_spins": false}, "ground_state": {"method": "r²SCAN+rVV10", "program": "our DFT code", "energy_above_hull_meV_per_atom": 240, "magnetic_order": "ferromagnetic", "kind_of_order_is_decided_in_this_method": false}, "notes_on_the_results": {"notes": ["What a shell has below the lowest energy that is counted, as in the 2s bands of N, O and F, is left out, so its count can be short. That limit may run through a band here, so the marks and centres of N 2p and H 1s may depend on it.", "The remaining notes are on the crystal's structure and ground state.", "The crystal's relaxation moved far from the starting structure.", "Its volume ends 6% smaller than in the measured structure from which it began. The calculation leaves out thermal and zero-point expansion.", "The magnetic order is undecided, since the lowest states are too close to rank with confidence. The spins lie 8.1 Å or more apart and hardly couple, so they would be paramagnetic at all but the lowest temperatures."]}, "run_times": {"this_property": ["Our DFT code, r²SCAN+rVV10 single point with density of states (61 atoms, 48 k-points, 432-point k-mesh for the density of states, spin-polarised): 6.1 min on 16 vCPUs (AMD EPYC)."]}}